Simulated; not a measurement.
{"formula": "Bi2FeGaO6", "space_group": "Cm", "property": "electronic permittivity and Born charges", "method": {"name": "HSE06 perturbation theory, with the ions held, on the structure from r²SCAN+U (U = 2.5 eV on Fe), in its magnetic order", "program": "dft", "known_error": "In our tests of HSE06 on 15 magnetic insulators, beside four in which it gave no value or didn't finish, the electronic permittivity was typically 6% from the measured one, and no crystal's mean error was much over 10%, except in two compounds of Eu, whose values were 20 and 51% too high."}, "notes": ["The indices and the reflectance, at normal incidence, hold well below the gap and above the vibrations, and the polarisability is by Clausius and Mossotti's relation. A single permittivity is a mean over directions, and the single index and the reflectance follow from the mean electronic permittivity. The principal indices are listed lowest first, and the birefringence is their spread.", "Tensors have x along a and y in the plane of a and b, and a Born tensor is that of the atom at its site's listed position, with a row for each direction of the field. An element's sites are numbered in the structure's order.", "The values leave out spin–orbit coupling.", "The remaining notes are on the crystal's structure and ground state.", "In our tests on oxides, the gap in r²SCAN with a U missed measured ones by 0.5 eV on average, and was about as often too wide as too narrow.", "With spin–orbit coupling a gap in r²SCAN+U is usually too narrow, so it needn't be nearer the real one than the gap without.", "r²SCAN+U can choose the wrong magnetic order, or give one to a crystal that really has none."], "caution": "Some of these results are doubtful; see the notes after them.", "structure": {"cell": {"a": 9.554, "b": 7.333, "c": 3.809, "beta": 93.58}, "sites": [["Bi", "4b", 0, 0.2497, 0], ["Fe", "2a", 0.285, 0, 0.4309], ["Ga", "2a", 0.7839, 0, 0.4304], ["O", "2a", 0.092, 0, 0.3791], ["O", "2a", 0.3503, 0, 0.9337], ["O", "2a", 0.5923, 0, 0.3797], ["O", "2a", 0.8481, 0, 0.93], ["O", "4b", 0.3571, 0.2542, 0.4254]], "relaxed_in": "r²SCAN+U (U = 2.5 eV on Fe)", "starting_structure": "a calculated one from the Alexandria database"}, "values": {"electronic_permittivity": 5.22, "refractive_index": 2.29, "principal_refractive_indices": [2.171, 2.33, 2.351], "birefringence": 0.18, "reflectance_below_the_gap": 0.153, "electronic_polarisability_Å3_per_formula_unit": 18.6, "electronic_permittivity_tensor": [[4.86, 0, 0.29], [0, 5.53, 0], [0.29, 0, 5.28]], "born_charges_e": [{"site": "Bi", "mean": 4.51, "tensor": [[3.37, -0.36, 0.43], [0, 5.52, 0.03], [0.36, -0.1, 4.63]]}, {"site": "Fe", "mean": 3.43, "tensor": [[3.83, 0, 0.18], [0, 3.03, 0], [0.36, 0, 3.43]]}, {"site": "Ga", "mean": 3.3, "tensor": [[3.54, 0, 0.08], [0, 3.18, 0], [0.24, 0, 3.19]]}, {"site": "O1", "mean": -2.75, "tensor": [[-3.24, 0, -0.75], [0, -2.82, 0], [-0.61, 0, -2.2]]}, {"site": "O2", "mean": -2.68, "tensor": [[-2.08, 0, -0.12], [0, -2.93, 0], [-0.36, 0, -3.03]]}, {"site": "O3", "mean": -2.6, "tensor": [[-2.51, 0, -0.5], [0, -2.93, 0], [-0.4, 0, -2.36]]}, {"site": "O4", "mean": -2.65, "tensor": [[-2.19, 0, -0.05], [0, -3.17, 0], [-0.37, 0, -2.58]]}, {"site": "O5", "mean": -2.53, "tensor": [[-2.03, -0.24, 0.16], [-0.09, -2.7, 0.03], [0.22, -0.08, -2.85]]}]}, "ground_state": {"method": "r²SCAN+U", "program": "dft", "energy_above_hull_meV_per_atom": 21, "magnetic_order": "antiferromagnetic"}, "notes_on_the_results": {"notes": ["Those differ slightly, which adds to the error of any difference between the runs, and can by itself fail a check.", "The field's k-mesh was a little too coarse. So HSE06's response is corrected by half of the change that PBEsol+U shows from that mesh to a converged one, since HSE06's electronic permittivity changed by about that share in our tests. Uncorrected, the mean electronic permittivity is 5.16.", "The structure's stability wasn't tested in HSE06. In r²SCAN+U a vibration at Γ is imaginary, at 41i cm⁻¹."]}, "run_times": {"this_property": ["HSE06 single point (20 atoms, 16 k-points, spin-polarised): 28 s on 16 vCPUs (Intel Xeon).", "HSE06 DFPT permittivity and Born charges with their ground state (20 atoms, 16 k-points, spin-polarised): 20 min on 32 vCPUs (Intel Xeon).", "PBEsol+U single point (20 atoms, 36 k-points, spin-polarised): 25 s on 4 vCPUs (Intel Xeon).", "PBEsol+U single point (20 atoms, 144 k-points, spin-polarised): 18 s on 16 vCPUs (Intel Xeon).", "PBEsol+U single point with band energies, 2 runs (20 atoms, 144 k-points, spin-polarised): 23 s (bands at 5 k-points) and 45 s (bands at 77 k-points) on 16 vCPUs (Intel Xeon).", "PBEsol+U DFPT permittivity and Born charges with their ground state (20 atoms, 16 k-points, spin-polarised): 1.9 min on 16 vCPUs (Intel Xeon).", "PBEsol+U DFPT permittivity and Born charges with their ground state (20 atoms, 60 k-points, further k-points of its own for the field's response, spin-polarised): 36 s on 16 vCPUs (AMD EPYC).", "Together these used 12 vCPU-hours."]}}